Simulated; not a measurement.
{"formula": "BiNiTeO6", "space_group": "P-31c", "property": "relaxed structure and formation energy", "method": {"name": "r²SCAN", "program": "dft", "known_error": "On oxides and halides in our tests, it missed measured formation enthalpies by 0.07 eV per atom and volumes by 1% on average. Its competing phases and elements may have used any of our builds. Put on one zero, their energies agreed within 0.13 meV per atom in nine of ten, but about one magnetic run in fifty ended in another state."}, "notes": ["A learned potential took the relaxation's first steps, and DFT finished it. No distortion of lower symmetry was looked for, except any that an order of spins or orbitals brings, so the crystal may be unstable against one.", "The values with spin–orbit coupling rest on a further run, with no atom moved and the spins started along c. All the others leave it out. In our tests on four compounds of Pb, formation energies lay 0.12 eV per atom below measured enthalpies on average without the coupling, and 0.03 below with it.", "The hull is built from a list of measured and predicted phases of these elements, in the same method. Most of those were relaxed by a learned potential and then loosely by DFT, which in a few left the potential's cell as it was.", "In our tests the cohesive energies of 22 transition metals missed by 0.4 eV per atom on average, and a compound carries its elements' errors in proportion.", "Without spin–orbit coupling, which lowers free atoms of Tl, Pb, Bi and Po, the cohesive energy is too high.", "Our list of phases has no other structure of this formula, so none was compared.", "r²SCAN can choose the wrong magnetic order, or give one to a crystal that really has none."], "caution": "Some of these results are doubtful; see the notes after them.", "structure": {"cell": {"a": 5.107, "c": 10.032}, "sites": [["Bi", "2b", 0, 0, 0], ["Ni", "2c", "1/3", "2/3", 0.25], ["Te", "2d", "2/3", "1/3", 0.25], ["O", "12i", 0.0025, 0.3713, 0.6429]], "relaxed_in": "r²SCAN", "before_relaxation": {"source": "a calculated one from the Alexandria database", "space_group": "P-31c", "cell": {"a": 5.236, "c": 9.752}, "sites": [["Bi", "2b", 0, 0, 0], ["Ni", "2c", "1/3", "2/3", 0.25], ["Te", "2d", "2/3", "1/3", 0.25], ["O", "12i", 0.0105, 0.369, 0.6386]]}}, "values": {"formation_energy_eV_per_atom": -1.184, "energy_above_hull_meV_per_atom": 0, "cohesive_energy_eV_per_atom": 4.1, "band_gap_eV": 0.62, "gap_is_direct": false, "least_direct_gap_eV": 0.71, "density_g_per_cm3": 7.2, "volume_Å3_per_atom": 12.59, "magnetic_order": "antiferromagnetic", "kind_of_order_is_decided_in_this_method": false, "net_moment_μB_per_formula_unit": 0.0, "formation_energy_with_spin_orbit_eV_per_atom": -1.115, "band_gap_with_spin_orbit_eV": 0.58, "dimensions_of_bonding": 3, "is_polar": false, "nearest_neighbours_Å": {"Te–O": 1.93, "Ni–O": 1.95, "Bi–O": 2.37}, "neighbours": {"Bi": "6 O at 2.37 Å [BiO₆ octahedron]", "Ni": "6 O at 1.95 Å [NiO₆ octahedron, angles 81 to 95°]", "Te": "6 O at 1.93 Å [TeO₆ octahedron, angles 82 to 95°]", "O": "1 Te at 1.93 Å, 1 Ni at 1.95 Å (Te–O–Ni 99°) and 1 Bi at 2.37 Å"}, "shortest_distances_of_other_pairs_Å": {"Bi–Ni": 3.87}, "lowest_mixture_of_other_formulas": [{"formula": "Ni2TeO6", "space_group": "P4_2/mnm", "share_of_atoms": 0.5, "formation_energy_eV_per_atom": -1.051, "structure_is_by_analogy": true}, {"formula": "Bi2TeO6", "space_group": "P2_1/c", "share_of_atoms": 0.5, "formation_energy_eV_per_atom": -1.263, "structure_is_from": "our own calculations"}], "energy_above_that_mixture_meV_per_atom": -26}, "notes_on_the_results": {"notes": ["In r²SCAN+U the crystal comes out ferromagnetic instead.", "Through its 6 O, Bi shares corners with 6 Ni and 6 Te. Through its 6 O, Ni shares edges with 3 Te, and corners with 6 Bi. Through its 6 O, Te shares edges with 3 Ni, and corners with 6 Bi.", "The formation energy is relative to rhombohedral Bi, ferromagnetic fcc Ni, trigonal Te and O₂ molecules.", "The relaxed crystal is itself among the listed phases, one from Alexandria.", "The magnetic order is undecided, since the lowest states are too close to rank with confidence.", "The gap depends on the order: in r²SCAN and on the same k-points, another state, with a net moment of 1.0 μB per formula unit, has a gap that is 0.50 eV narrower.", "A distortion to a lower symmetry strains the crystal by up to 2.1% and shifts atoms by up to 0.08 Å, which is averaged out in the structure that is given. Before that averaging, Ni has 6 O (2 at 1.89, 2 at 1.91 and 2 at 2.06 Å).", "The band gap is indirect, from a point near k = (0.17, −0.08, 0.05) to M. The least direct gap lies at M. Here k is in the reciprocal axes of the conventional cell.", "Spin–orbit coupling changes the gap by at most a third, and on average narrows the direct gaps by under a third of the least one, so the bands are taken not to be inverted by it.", "Without a U, the gap in r²SCAN of a compound with moments on an open d shell can be several times too narrow."]}, "run_times": {"relaxation_and_ground_state": ["The learned potential PET-OMat, first guess at the structure, which DFT may not use (18 atoms): 10 s on 4 vCPUs (AMD EPYC).", "r²SCAN single point, 5 runs (18 atoms): from 9 s (150 k-points, light settings) to 23 s (150 k-points, spin-polarised, light settings) on 4 vCPUs (AMD EPYC), summing to 77 s.", "r²SCAN single point, 18 runs (spin-polarised): from 5 s (18 atoms, 192 k-points, light settings) to 35 s (36 atoms, 300 k-points) on 16 vCPUs, summing to 4.8 min.", "r²SCAN relaxation, 4 runs (spin-polarised): from 15 s (18 atoms, 192 k-points, 2 steps) to 47 s (18 atoms, 192 k-points, 11 steps) on 16 vCPUs, summing to 1.9 min.", "r²SCAN single point with band energies, 4 runs (18 atoms, spin-polarised): from 13 s (60 k-points, bands at 9 k-points) to 46 s (192 k-points, bands at 150 k-points) on 16 vCPUs (AMD EPYC), summing to 1.9 min.", "r²SCAN+SOC single point with band energies, 2 runs (18 atoms, 60 k-points): 35 s (bands at 9 k-points) and 58 s (with a search for the band edges over many further k-points) on 16 vCPUs (AMD EPYC).", "Together these used 2.8 vCPU-hours."]}}